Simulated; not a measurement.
{"formula": "Fe2NiB", "space_group": "Pnma", "property": "relaxed structure and formation energy", "method": {"name": "r²SCAN", "program": "dft", "known_error": "On magnetic metals in our tests, it missed measured formation enthalpies by 0.08 eV per atom and volumes by 2% on average. Its competing phases and elements may have used one too. Put on one zero, their energies agreed within 0.13 meV per atom in nine of ten, but about one magnetic run in fifty ended in another state."}, "notes": ["A learned potential took the relaxation's first steps, and DFT finished it. No distortion of lower symmetry was looked for, except any that an order of spins or orbitals brings, so the crystal may be unstable against one.", "The hull is built from a list of measured and predicted phases of these elements, in the same method. Most of those were relaxed by a learned potential and then loosely by DFT, which in a few left the potential's cell as it was.", "In our tests the cohesive energies of 22 transition metals missed by 0.4 eV per atom on average, and a compound carries its elements' errors in proportion.", "The states at the Fermi level are averaged over about 0.1 eV.", "A real form can lie above another if it is made at high pressure or temperature. DFT can also misrank two forms, as r²SCAN puts rutile above anatase, and hcp Co above bcc.", "r²SCAN puts the magnetic metals Cr, Fe and Co too low in energy beside many of their compounds, so one that has been made can seem unstable, most of all where that element is among its competing phases. In our tests, the formation energies of CoSb, Co₂P, Zr₂Co, HfCo₂, FeGe, FeSi and Cr₃Si lay about 0.1 to 0.2 eV per atom above measured ones, but those of Pt's alloys with Cr or Fe (CrPt₃, FePt, FePt₃ and Fe₃Pt) lay about as far below.", "r²SCAN can give a metal moments that are too large, or that the real one lacks, and can choose the wrong order."], "values": {"formation_energy_eV_per_atom": -0.149, "energy_above_hull_meV_per_atom": 72, "cohesive_energy_eV_per_atom": 5.19, "band_gap_eV": 0.0, "states_at_fermi_level_per_eV_per_atom": 0.5, "unenhanced_sommerfeld_coefficient_mJ_per_K2_per_mol_of_atoms": 1.17, "density_g_per_cm3": 7.7, "volume_Å3_per_atom": 9.77, "magnetic_order": "ferromagnetic", "kind_of_order_is_decided_in_this_method": true, "net_moment_μB_per_formula_unit": 5.2, "dimensions_of_bonding": 3, "is_polar": false, "nearest_neighbours_Å": {"Ni–B": 2.0, "Fe–B": 2.1}, "neighbours": {"Fe": "3 B (1 at 2.10, 1 at 2.12 and 1 at 2.24 Å), 6 Fe at 2.46 to 2.79 Å and 5 Ni at 2.51 to 2.77 Å", "Ni": "2 B at 2.00 and 2.01 Å (136° apart) and 10 Fe at 2.51 to 2.77 Å", "B": "2 Ni at 2.00 and 2.01 Å and 6 Fe (2 at 2.10, 2 at 2.12 and 2 at 2.24 Å)"}, "shortest_distances_of_other_pairs_Å": {"Ni–Ni": 2.87}, "lowest_mixture_of_other_formulas": [{"formula": "Fe2B", "space_group": "I4/mcm", "share_of_atoms": 0.654, "formation_energy_eV_per_atom": -0.243, "structure_is_from": "the Materials Project"}, {"formula": "FeNi3", "space_group": "Pm-3m", "share_of_atoms": 0.192, "formation_energy_eV_per_atom": -0.13, "structure_is_from": "the Materials Project"}, {"formula": "Fe3Ni20B6", "space_group": "Fm-3m", "share_of_atoms": 0.154, "formation_energy_eV_per_atom": -0.235, "structure_is_from": "the Materials Project"}], "energy_above_that_mixture_meV_per_atom": 72}, "structure": {"cell": {"a": 5.316, "b": 6.586, "c": 4.466}, "sites": [["Fe", "8d", 0.1766, 0.0607, 0.1543], ["Ni", "4c", 0.0257, 0.25, 0.6296], ["B", "4c", 0.3733, 0.25, 0.4585]], "relaxed_in": "r²SCAN", "before_relaxation": {"source": "a calculated one from the Materials Project", "space_group": "Pnma", "cell": {"a": 5.333, "b": 6.618, "c": 4.403}, "sites": [["Fe", "8d", 0.1808, 0.0607, 0.1467], ["Ni", "4c", 0.0302, 0.25, 0.6334], ["B", "4c", 0.3775, 0.25, 0.4442]]}}, "notes_on_the_results": {"notes": ["The formation energy is relative to ferromagnetic bcc Fe, ferromagnetic fcc Ni and α-rhombohedral B.", "Another structure of this formula, one from the Materials Project in space group I-4, lies 11 meV per atom below the crystal. That structure has a formation energy of −0.160 eV per atom and 9.7 Å³ per atom, and is listed with 16 atoms in its primitive cell. On its own mesh of k-points, that structure's gap is zero in r²SCAN. The Materials Project or the COD lists a sample in that space group.", "The relaxed crystal is itself among the listed phases, one from the Materials Project, and the Materials Project or the COD lists a sample in its space group."]}, "run_times": {"relaxation_and_ground_state": ["r²SCAN single point, 2 runs (16 atoms): 17 s (300 k-points, light settings) and 21 s (72 k-points, spin-polarised) on 4 vCPUs (AMD EPYC).", "r²SCAN single point, 17 runs (spin-polarised): from 11 s (16 atoms, 300 k-points, light settings) to 2.1 min (64 atoms, 168 k-points) on 16 vCPUs (AMD EPYC), summing to 9.1 min.", "r²SCAN relaxation, 4 runs (spin-polarised): from 24 s (16 atoms, 240 k-points, 7 steps) to 4.7 min (64 atoms, 80 k-points, 8 steps) on 16 vCPUs (AMD EPYC), summing to 7.0 min.", "r²SCAN single point (16 atoms, 300 k-points, spin-polarised, light settings): 30 s on 16 vCPUs (AMD EPYC).", "r²SCAN single point with band energies (16 atoms, 560 k-points, bands at 250 k-points, spin-polarised): 40 s on 16 vCPUs (AMD EPYC).", "Together these used 4.7 vCPU-hours."]}}